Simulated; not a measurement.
{"material": "amorphous Y₂Zr₂O₇ on Si₃Ge", "family": "amorphous insulators on silicon, germanium and other cubic channels", "design": {"channel": "Si3Ge", "host": "Zr", "guest": "Y", "share": 0.5, "nitrogen": 0}, "what": "one periodic stack of amorphous Y₂Zr₂O₇ and Si₃Ge(001), with two interfaces", "formula": "Y20Zr20Ge24O86Si64", "method": "A stack is periodic, with two abrupt interfaces on Si₃Ge(001), and has no native oxide, interlayer, hydrogen or fixed charge. The insulator has just enough extra anions to take the electrons of the faces' cut bonds. The channel is an unstrained, ordered cell of eight atoms, and not a random alloy. The insulator was melted and quenched between the faces by the learned potential PET-MAD, with every mass set to 25 u, under restraints that keep the channel whole, its back bonds free of anions, the anions apart and the film unpolarised. Then r²SCAN relaxed it for up to about eight steps at one k-point, with the channel's inner planes held, and lined up the two sides by the potentials at their atoms. The insulator's edges are medians over 6 cells of the glass alone, which PET-MAD quenched and r²SCAN relaxed. They are from PBE0 with 1/ε∞ of exact exchange, in one snapshot of PET-MAD's zero-point and 300 K vibrations. The channel's edges are HSE06's at r²SCAN's lattice, with the valence edge raised as spin–orbit coupling raises r²SCAN's. The code is our DFT code, but for the channel's lattice and spin–orbit shift and the glass's ε∞, which are VASP's.", "check_against_measurements": {"summary": "This method failed its check, against internal photoemission from one group on 12 channels and photoemission from seven groups on silicon. Between channels, a change in the insulator's conduction edge over the channel's valence edge was 0.68 eV off (root mean square), where 0.5 was allowed and predicting no change gives 0.70. A change of insulator was 0.69 eV off for electrons, against 0.64, and 0.87 for holes, against 0.92. Without silica, both were about twice as far off as predicting no change. Against internal photoemission, the conduction edges of insulators other than silica lay 0.5 eV too low on silicon, on average, and 0.5 eV too high on germanium. Barriers for holes were 0.7 eV too high on average, and Al₂O₃'s and HfO₂'s on silicon 0.9 to 2.3 eV too high. Nine of the alloy channels weren't compared, SiGe among them. The channel's gap, which the barrier for electrons subtracts, is unchecked, as are the density, the permittivity and the bonds.", "properties": {}}, "caveats": ["The potential feels no long-range field, and it sets where the ions near the interface end up, and so the interface's dipole. Melting eight pairs again in r²SCAN moved their mean barriers by up to 0.7 eV, and the standard errors leave that out.", "A stack has a gap if r²SCAN gives it over 0.3 eV at its one k-point. The others are averaged in, and the mean is unsound if they are the majority.", "By our own rule, a cell is partly crystallised if its cations' strongest Bragg peak is over half a perfect crystal's. Glassy ones have 0.15 to 0.4 of it, and some lie between.", "The hybrid's gaps of these glasses can miss those of real films by about 2 eV either way. Silica's is 9.9 eV against a measured 8.9 (Afanas'ev and Stesmans, 2000)."], "against_photoemission": "This very pair wasn't compared. In the check's Y₂O₃ on Si, the insulator's conduction edge over the channel's valence edge is 0.13 eV below the median of 2 series of measurements (whose values span 0.4 eV), and the barrier for holes is 0.14 eV below the median of 2 series of measurements (whose values span 0.8 eV). In the check's ZrO₂ on Si, the insulator's conduction edge over the channel's valence edge is 0.57 eV below the median of 3 series of measurements (whose values span 1.0 eV), and the barrier for holes is 0.30 eV above the median of 3 series of measurements (whose values span 0.6 eV). This design may miss by another amount.", "this_stack": {"electron_barrier_ev": 1.65, "hole_barrier_ev": 3.164, "r2scan_gap_at_one_k_point_ev": 1.19}, "mean_of_all_stacks": {"electron_barrier_ev": 1.617, "hole_barrier_ev": 3.195, "percent_with_a_gap": 90.0}, "partly_crystallised": false, "strongest_bragg_peak_of_the_cations": 0.449, "mean_atom_of_the_channel_faces": {"bonds_to_insulator_anions": 2.062, "bonds_to_insulator_cations": 0.0, "bonds_along_the_face": 0.0, "share_with_under_four_bonds": 0.0}, "largest_force_left_ev_angstrom": 0.07, "quench_ps": 13.8, "structure_from_learned_potential": {"lattice_angstrom": [[10.99, 0.0, 0.0], [0.0, 10.99, 0.0], [0.0, 0.0, 29.856]], "sites_fractional": [["Si", 0.9694, 0.9743, 0.461], ["Si", 0.2827, 0.2561, 0.4503], ["Si", 0.0383, 0.5019, 0.4642], ["Si", 0.2283, 0.7239, 0.468], ["Si", 0.5116, 0.0244, 0.4572], ["Si", 0.7235, 0.2219, 0.4634], ["Si", 0.4798, 0.4666, 0.4713], ["Si", 0.7728, 0.7604, 0.4649], ["Ge", 0.1304, 0.3687, 0.4122], ["Si", 0.3889, 0.1248, 0.4059], ["Ge", 0.1185, 0.8635, 0.4178], ["Si", 0.3812, 0.6233, 0.4233], ["Ge", 0.6194, 0.37, 0.4186], ["Si", 0.8713, 0.1227, 0.4169], ["Ge", 0.6242, 0.8666, 0.4188], ["Si", 0.8854, 0.6181, 0.421], ["Si", 0.9956, 0.2462, 0.3691], ["Ge", 0.2459, 0.9945, 0.3689], ["Si", 0.9968, 0.7429, 0.3691], ["Ge", 0.257, 0.5058, 0.3694], ["Si", 0.5066, 0.2557, 0.3649], ["Ge", 0.747, 0.9976, 0.3692], ["Si", 0.4974, 0.7459, 0.3715], ["Ge", 0.7522, 0.5001, 0.3721], ["Si", 0.1236, 0.1264, 0.3221], ["Si", 0.3764, 0.3736, 0.3221], ["Si", 0.1236, 0.6264, 0.3221], ["Si", 0.3764, 0.8736, 0.3221], ["Si", 0.6236, 0.1264, 0.3221], ["Si", 0.8764, 0.3736, 0.3221], ["Si", 0.6236, 0.6264, 0.3221], ["Si", 0.8764, 0.8736, 0.3221], ["Si", 0.9986, 0.0014, 0.2771], ["Si", 0.2514, 0.2486, 0.2771], ["Si", 0.9986, 0.5014, 0.2771], ["Si", 0.2514, 0.7486, 0.2771], ["Si", 0.4986, 0.0014, 0.2771], ["Si", 0.7514, 0.2486, 0.2771], ["Si", 0.4986, 0.5014, 0.2771], ["Si", 0.7514, 0.7486, 0.2771], ["Ge", 0.1236, 0.3736, 0.2311], ["Si", 0.3764, 0.1264, 0.2311], ["Ge", 0.1236, 0.8736, 0.2311], ["Si", 0.3764, 0.6264, 0.2311], ["Ge", 0.6236, 0.3736, 0.2311], ["Si", 0.8764, 0.1264, 0.2311], ["Ge", 0.6236, 0.8736, 0.2311], ["Si", 0.8764, 0.6264, 0.2311], ["Si", 0.9986, 0.2486, 0.1841], ["Ge", 0.2514, 0.0014, 0.1841], ["Si", 0.9986, 0.7486, 0.1841], ["Ge", 0.2514, 0.5014, 0.1841], ["Si", 0.4986, 0.2486, 0.1841], ["Ge", 0.7514, 0.0014, 0.1841], ["Si", 0.4986, 0.7486, 0.1841], ["Ge", 0.7514, 0.5014, 0.1841], ["Si", 0.1236, 0.1264, 0.138], ["Si", 0.3764, 0.3736, 0.138], ["Si", 0.1236, 0.6264, 0.138], ["Si", 0.3764, 0.8736, 0.138], ["Si", 0.6236, 0.1264, 0.138], ["Si", 0.8764, 0.3736, 0.138], ["Si", 0.6236, 0.6264, 0.138], ["Si", 0.8764, 0.8736, 0.138], ["Si", 0.0, 0.003, 0.0926], ["Si", 0.2459, 0.2526, 0.0925], ["Si", 0.9991, 0.504, 0.0938], ["Si", 0.2539, 0.7475, 0.0905], ["Si", 0.5025, 0.0013, 0.092], ["Si", 0.7512, 0.2462, 0.0911], ["Si", 0.5018, 0.5039, 0.0918], ["Si", 0.7414, 0.7558, 0.0927], ["Ge", 0.1304, 0.3895, 0.0454], ["Si", 0.3778, 0.132, 0.0494], ["Ge", 0.1229, 0.8736, 0.0448], ["Si", 0.3949, 0.6377, 0.0433], ["Ge", 0.6161, 0.3707, 0.0441], ["Si", 0.9033, 0.1484, 0.0473], ["Ge", 0.6248, 0.8816, 0.0403], ["Si", 0.8697, 0.6295, 0.0518], ["Si", 0.0151, 0.316, 0.9846], ["Ge", 0.2713, 0.9952, 0.0002], ["Si", 0.9779, 0.7563, 0.0036], ["Ge", 0.2822, 0.5014, 0.9953], ["Si", 0.4693, 0.2663, 0.9987], ["Ge", 0.7925, 0.0013, 0.0029], ["Si", 0.4856, 0.7777, 0.989], ["Ge", 0.7657, 0.49, 0.0009], ["Zr", 0.2129, 0.4669, 0.7366], ["O", 0.9291, 0.9933, 0.6486], ["Zr", 0.8861, 0.8953, 0.9063], ["O", 0.7176, 0.0168, 0.6914], ["O", 0.0834, 0.9932, 0.7417], ["O", 0.988, 0.5054, 0.6077], ["Zr", 0.0481, 0.3841, 0.6564], ["Zr", 0.8762, 0.2828, 0.7314], ["O", 0.7504, 0.6124, 0.7055], ["O", 0.4386, 0.1802, 0.8607], ["O", 0.0314, 0.1868, 0.9578], ["O", 0.0856, 0.954, 0.5863], ["O", 0.3894, 0.9137, 0.7665], ["O", 0.8863, 0.1153, 0.7643], ["O", 0.5227, 0.7952, 0.6966], ["Y", 0.7851, 0.6848, 0.7743], ["O", 0.5817, 0.12, 0.5979], ["O", 0.7934, 0.2346, 0.6045], ["Zr", 0.3976, 0.1318, 0.6256], ["O", 0.0811, 0.4019, 0.9446], ["O", 0.7686, 0.8867, 0.7575], ["Zr", 0.0863, 0.1051, 0.6255], ["O", 0.2592, 0.6488, 0.736], ["O", 0.6898, 0.2935, 0.7162], ["O", 0.7184, 0.9029, 0.8729], ["O", 0.7659, 0.5637, 0.9484], ["O", 0.3142, 0.3789, 0.8794], ["Y", 0.6076, 0.3014, 0.5628], ["Zr", 0.2759, 0.5576, 0.8772], ["Zr", 0.9115, 0.9552, 0.719], ["O", 0.9872, 0.2131, 0.6762], ["Y", 0.4219, 0.7777, 0.6377], ["O", 0.7764, 0.0462, 0.9448], ["O", 0.4636, 0.9231, 0.8734], ["Zr", 0.9407, 0.5443, 0.9223], ["Zr", 0.1527, 0.7306, 0.6847], ["O", 0.2306, 0.1746, 0.4912], ["O", 0.4327, 0.9817, 0.5008], ["Zr", 0.6542, 0.629, 0.5689], ["O", 0.3673, 0.3615, 0.4792], ["O", 0.7015, 0.5903, 0.8318], ["O", 0.0356, 0.0229, 0.5046], ["Y", 0.1297, 0.6354, 0.57], ["Zr", 0.373, 0.3211, 0.8162], ["O", 0.0835, 0.5599, 0.8742], ["O", 0.0742, 0.2372, 0.8574], ["O", 0.2613, 0.484, 0.5717], ["O", 0.7626, 0.9489, 0.5802], ["O", 0.5819, 0.7815, 0.7902], ["O", 0.7594, 0.2866, 0.511], ["O", 0.8743, 0.3703, 0.9774], ["Y", 0.2662, 0.8881, 0.9003], ["O", 0.2459, 0.1284, 0.5803], ["O", 0.0218, 0.4281, 0.5113], ["O", 0.3372, 0.1694, 0.7773], ["O", 0.9688, 0.6141, 0.7959], ["Zr", 0.5877, 0.917, 0.7363], ["O", 0.2826, 0.5813, 0.943], ["Y", 0.2195, 0.9859, 0.5291], ["O", 0.4943, 0.3413, 0.6671], ["Zr", 0.0391, 0.7325, 0.8405], ["Zr", 0.7554, 0.0746, 0.6294], ["O", 0.5405, 0.7651, 0.5762], ["O", 0.9821, 0.7393, 0.5407], ["O", 0.3593, 0.3542, 0.9785], ["O", 0.0682, 0.8703, 0.8962], ["O", 0.5351, 0.1874, 0.961], ["Y", 0.8876, 0.2173, 0.9042], ["O", 0.0253, 0.6589, 0.9676], ["O", 0.0689, 0.5562, 0.6913], ["O", 0.5808, 0.0671, 0.7827], ["O", 0.2631, 0.8681, 0.6777], ["O", 0.3709, 0.8717, 0.976], ["O", 0.229, 0.4616, 0.806], ["O", 0.373, 0.3801, 0.7436], ["O", 0.5463, 0.7353, 0.9433], ["O", 0.268, 0.6457, 0.6361], ["O", 0.2324, 0.131, 0.6632], ["O", 0.2311, 0.7369, 0.8431], ["O", 0.0583, 0.3611, 0.7443], ["Y", 0.566, 0.9477, 0.5555], ["O", 0.8932, 0.7116, 0.8878], ["Y", 0.8939, 0.3691, 0.5634], ["O", 0.871, 0.4268, 0.6779], ["O", 0.9148, 0.0502, 0.8681], ["Y", 0.0619, 0.0533, 0.8172], ["Y", 0.3873, 0.7217, 0.7873], ["O", 0.7183, 0.7032, 0.511], ["Zr", 0.5102, 0.2522, 0.729], ["O", 0.4105, 0.9604, 0.6023], ["Y", 0.7625, 0.0288, 0.816], ["Y", 0.7024, 0.3951, 0.8366], ["Zr", 0.4159, 0.0336, 0.8207], ["Y", 0.666, 0.4534, 0.6676], ["O", 0.8776, 0.4077, 0.8786], ["O", 0.2346, 0.4001, 0.6684], ["O", 0.8576, 0.8808, 0.4752], ["O", 0.4348, 0.618, 0.8499], ["Zr", 0.3669, 0.4648, 0.6264], ["O", 0.7109, 0.193, 0.8664], ["O", 0.141, 0.6043, 0.4798], ["O", 0.7935, 0.6939, 0.6107], ["O", 0.0612, 0.2758, 0.5948], ["O", 0.0358, 0.7377, 0.6283], ["O", 0.5443, 0.4861, 0.5204], ["Zr", 0.8988, 0.6251, 0.6642], ["Y", 0.02, 0.4212, 0.8208], ["Y", 0.6012, 0.7306, 0.8702], ["O", 0.5202, 0.5689, 0.627], ["O", 0.843, 0.3686, 0.7883], ["Y", 0.2251, 0.3047, 0.5471], ["O", 0.9593, 0.7747, 0.7075], ["O", 0.9569, 0.8752, 0.8115], ["Zr", 0.929, 0.8457, 0.5856], ["O", 0.252, 0.0562, 0.9448], ["O", 0.8912, 0.8653, 0.979], ["O", 0.6174, 0.1181, 0.4813], ["O", 0.5443, 0.3347, 0.7962], ["O", 0.7125, 0.4554, 0.5902], ["Y", 0.2043, 0.2398, 0.9151], ["O", 0.2394, 0.0099, 0.8434], ["Y", 0.5889, 0.0784, 0.9066], ["O", 0.4091, 0.301, 0.5869], ["O", 0.4602, 0.0969, 0.6939], ["O", 0.2472, 0.7797, 0.5182], ["Y", 0.2712, 0.0261, 0.7228]]}, "structure_after_r2scan": {"lattice_angstrom": [[10.99, 0.0, 0.0], [0.0, 10.99, 0.0], [0.0, 0.0, 29.856]], "sites_fractional": [["Si", 0.9681, 0.9762, 0.4604], ["Si", 0.2856, 0.256, 0.4503], ["Si", 0.0339, 0.5007, 0.4639], ["Si", 0.223, 0.7235, 0.4678], ["Si", 0.5087, 0.0247, 0.4544], ["Si", 0.7185, 0.2223, 0.4621], ["Si", 0.4775, 0.4697, 0.4688], ["Si", 0.7727, 0.763, 0.4644], ["Ge", 0.1294, 0.3667, 0.413], ["Si", 0.3871, 0.1262, 0.4041], ["Ge", 0.1166, 0.8641, 0.418], ["Si", 0.3783, 0.6259, 0.4236], ["Ge", 0.6175, 0.3715, 0.4176], ["Si", 0.8699, 0.1242, 0.417], ["Ge", 0.6238, 0.8667, 0.418], ["Si", 0.8839, 0.6191, 0.4211], ["Si", 0.9951, 0.2459, 0.3688], ["Ge", 0.2445, 0.9935, 0.3684], ["Si", 0.9969, 0.7423, 0.3688], ["Ge", 0.2558, 0.5054, 0.3696], ["Si", 0.5067, 0.2563, 0.3639], ["Ge", 0.7474, 0.9987, 0.3688], ["Si", 0.4961, 0.7456, 0.3708], ["Ge", 0.7525, 0.5009, 0.3714], ["Si", 0.1236, 0.1264, 0.3221], ["Si", 0.3764, 0.3736, 0.3221], ["Si", 0.1236, 0.6264, 0.3221], ["Si", 0.3764, 0.8736, 0.3221], ["Si", 0.6236, 0.1264, 0.3221], ["Si", 0.8764, 0.3736, 0.3221], ["Si", 0.6236, 0.6264, 0.3221], ["Si", 0.8764, 0.8736, 0.3221], ["Si", 0.9986, 0.0014, 0.2771], ["Si", 0.2514, 0.2486, 0.2771], ["Si", 0.9986, 0.5014, 0.2771], ["Si", 0.2514, 0.7486, 0.2771], ["Si", 0.4986, 0.0014, 0.2771], ["Si", 0.7514, 0.2486, 0.2771], ["Si", 0.4986, 0.5014, 0.2771], ["Si", 0.7514, 0.7486, 0.2771], ["Ge", 0.1236, 0.3736, 0.2311], ["Si", 0.3764, 0.1264, 0.2311], ["Ge", 0.1236, 0.8736, 0.2311], ["Si", 0.3764, 0.6264, 0.2311], ["Ge", 0.6236, 0.3736, 0.2311], ["Si", 0.8764, 0.1264, 0.2311], ["Ge", 0.6236, 0.8736, 0.2311], ["Si", 0.8764, 0.6264, 0.2311], ["Si", 0.9986, 0.2486, 0.1841], ["Ge", 0.2514, 0.0014, 0.1841], ["Si", 0.9986, 0.7486, 0.1841], ["Ge", 0.2514, 0.5014, 0.1841], ["Si", 0.4986, 0.2486, 0.1841], ["Ge", 0.7514, 0.0014, 0.1841], ["Si", 0.4986, 0.7486, 0.1841], ["Ge", 0.7514, 0.5014, 0.1841], ["Si", 0.1236, 0.1264, 0.138], ["Si", 0.3764, 0.3736, 0.138], ["Si", 0.1236, 0.6264, 0.138], ["Si", 0.3764, 0.8736, 0.138], ["Si", 0.6236, 0.1264, 0.138], ["Si", 0.8764, 0.3736, 0.138], ["Si", 0.6236, 0.6264, 0.138], ["Si", 0.8764, 0.8736, 0.138], ["Si", 0.9988, 0.0037, 0.0918], ["Si", 0.2452, 0.2526, 0.0924], ["Si", 0.9995, 0.5022, 0.0935], ["Si", 0.2511, 0.7484, 0.0909], ["Si", 0.5011, 0.0019, 0.0925], ["Si", 0.7502, 0.2466, 0.0912], ["Si", 0.5012, 0.5026, 0.0921], ["Si", 0.7408, 0.7554, 0.0934], ["Ge", 0.1266, 0.3851, 0.0438], ["Si", 0.3755, 0.13, 0.0493], ["Ge", 0.1186, 0.8703, 0.0438], ["Si", 0.3884, 0.6341, 0.0448], ["Ge", 0.6133, 0.3678, 0.0439], ["Si", 0.8983, 0.1483, 0.0456], ["Ge", 0.6218, 0.8806, 0.0414], ["Si", 0.8665, 0.627, 0.0528], ["Si", 0.0043, 0.306, 0.9859], ["Ge", 0.2685, 0.9914, 0.0012], ["Si", 0.9719, 0.7503, 0.0036], ["Ge", 0.2801, 0.4958, 0.9965], ["Si", 0.4675, 0.2616, 0.9981], ["Ge", 0.7866, 0.9977, 0.0032], ["Si", 0.4794, 0.7737, 0.9937], ["Ge", 0.7577, 0.4924, 0.0023], ["Zr", 0.1922, 0.4631, 0.7365], ["O", 0.9133, 0.9863, 0.6469], ["Zr", 0.8742, 0.8857, 0.9072], ["O", 0.7238, 0.0338, 0.6961], ["O", 0.0731, 0.9864, 0.7402], ["O", 0.9788, 0.5048, 0.6071], ["Zr", 0.0338, 0.3808, 0.6558], ["Zr", 0.8579, 0.2749, 0.7296], ["O", 0.7393, 0.615, 0.7038], ["O", 0.4289, 0.1651, 0.8594], ["O", 0.0169, 0.1781, 0.957], ["O", 0.0702, 0.9503, 0.584], ["O", 0.3766, 0.9004, 0.765], ["O", 0.8786, 0.1108, 0.7657], ["O", 0.5338, 0.8567, 0.6762], ["Y", 0.7657, 0.6707, 0.7741], ["O", 0.5634, 0.113, 0.5985], ["O", 0.7756, 0.2269, 0.6018], ["Zr", 0.3734, 0.126, 0.6215], ["O", 0.0716, 0.3895, 0.944], ["O", 0.7577, 0.8739, 0.7576], ["Zr", 0.0646, 0.1006, 0.6232], ["O", 0.2477, 0.6436, 0.7362], ["O", 0.6765, 0.2989, 0.7116], ["O", 0.7034, 0.8895, 0.8729], ["O", 0.752, 0.5588, 0.9483], ["O", 0.2987, 0.3647, 0.8782], ["Y", 0.5951, 0.2942, 0.5615], ["Zr", 0.2606, 0.5447, 0.8779], ["Zr", 0.8981, 0.9523, 0.7179], ["O", 0.9685, 0.2091, 0.6753], ["Y", 0.4093, 0.7817, 0.631], ["O", 0.7658, 0.0376, 0.9446], ["O", 0.448, 0.9008, 0.8715], ["Zr", 0.9294, 0.5294, 0.924], ["Zr", 0.1424, 0.7291, 0.6845], ["O", 0.2366, 0.1761, 0.492], ["O", 0.4263, 0.9811, 0.4969], ["Zr", 0.6383, 0.6267, 0.5653], ["O", 0.3691, 0.3629, 0.4777], ["O", 0.6809, 0.579, 0.8325], ["O", 0.0364, 0.0297, 0.5028], ["Y", 0.1182, 0.6345, 0.5686], ["Zr", 0.3503, 0.3043, 0.8148], ["O", 0.0666, 0.5478, 0.875], ["O", 0.0595, 0.2299, 0.8563], ["O", 0.2524, 0.4837, 0.5692], ["O", 0.7489, 0.9452, 0.5803], ["O", 0.5606, 0.7428, 0.7729], ["O", 0.7506, 0.2879, 0.51], ["O", 0.8698, 0.3765, 0.9776], ["Y", 0.2517, 0.8722, 0.903], ["O", 0.2225, 0.1348, 0.5787], ["O", 0.0155, 0.4279, 0.5118], ["O", 0.2962, 0.1484, 0.7827], ["O", 0.9519, 0.6058, 0.7967], ["Zr", 0.5754, 0.9003, 0.737], ["O", 0.2721, 0.5723, 0.9433], ["Y", 0.2178, 0.9857, 0.5288], ["O", 0.4776, 0.3809, 0.6722], ["Zr", 0.022, 0.7223, 0.8422], ["Zr", 0.7366, 0.0703, 0.6306], ["O", 0.5275, 0.7665, 0.5701], ["O", 0.9692, 0.735, 0.5394], ["O", 0.3603, 0.3534, 0.9787], ["O", 0.0541, 0.8526, 0.9001], ["O", 0.5303, 0.1845, 0.9588], ["Y", 0.8755, 0.2065, 0.9033], ["O", 0.0133, 0.6504, 0.9673], ["O", 0.0584, 0.5546, 0.6907], ["O", 0.5683, 0.038, 0.7865], ["O", 0.2575, 0.8623, 0.6764], ["O", 0.3677, 0.8679, 0.9777], ["O", 0.2114, 0.457, 0.8062], ["O", 0.3413, 0.3594, 0.7449], ["O", 0.54, 0.7254, 0.9486], ["O", 0.2564, 0.643, 0.6352], ["O", 0.2105, 0.1159, 0.6606], ["O", 0.2141, 0.7231, 0.8451], ["O", 0.0385, 0.3578, 0.7429], ["Y", 0.5566, 0.948, 0.5519], ["O", 0.8752, 0.7016, 0.8881], ["Y", 0.8785, 0.3695, 0.5632], ["O", 0.8595, 0.4273, 0.6764], ["O", 0.9063, 0.039, 0.8686], ["Y", 0.0542, 0.0482, 0.8153], ["Y", 0.3678, 0.7097, 0.7908], ["O", 0.714, 0.7044, 0.5097], ["Zr", 0.4965, 0.2674, 0.7243], ["O", 0.3811, 0.9593, 0.592], ["Y", 0.7552, 0.0156, 0.816], ["Y", 0.6839, 0.3825, 0.836], ["Zr", 0.3964, 0.0177, 0.8214], ["Y", 0.6564, 0.4652, 0.6645], ["O", 0.86, 0.3977, 0.8782], ["O", 0.2192, 0.3977, 0.6672], ["O", 0.8558, 0.884, 0.4759], ["O", 0.4223, 0.6114, 0.8542], ["Zr", 0.352, 0.4716, 0.6259], ["O", 0.6995, 0.1808, 0.8651], ["O", 0.136, 0.6033, 0.4795], ["O", 0.7804, 0.685, 0.6093], ["O", 0.0409, 0.2752, 0.5941], ["O", 0.0259, 0.7362, 0.627], ["O", 0.5399, 0.4905, 0.5184], ["Zr", 0.8906, 0.625, 0.6629], ["Y", 0.0001, 0.4143, 0.8203], ["Y", 0.5937, 0.7109, 0.8788], ["O", 0.5065, 0.5784, 0.622], ["O", 0.8223, 0.3633, 0.7866], ["Y", 0.2011, 0.3085, 0.5452], ["O", 0.9515, 0.7727, 0.7054], ["O", 0.9488, 0.869, 0.8132], ["Zr", 0.9147, 0.842, 0.5844], ["O", 0.2433, 0.0473, 0.9455], ["O", 0.8833, 0.8589, 0.9798], ["O", 0.6115, 0.1193, 0.4801], ["O", 0.5234, 0.3241, 0.7938], ["O", 0.6963, 0.4504, 0.5883], ["Y", 0.1874, 0.2275, 0.9145], ["O", 0.2223, 0.9926, 0.8475], ["Y", 0.576, 0.0677, 0.9051], ["O", 0.3984, 0.2985, 0.59], ["O", 0.4353, 0.1209, 0.6903], ["O", 0.2393, 0.7783, 0.5184], ["Y", 0.2601, 0.0223, 0.7214]]}, "definitions": "The barrier for holes is the channel's valence edge less the insulator's, and that for electrons is the insulator's conduction edge less the channel's. By our own rule, the glass's valence edge passes over one filled level for every 20 anions, which in oxides usually puts it 0.2 to 0.7 eV under the highest, and with nitrogen can put it further. Its conduction edge passes over up to as many empty levels that are spread over fewer than ten atoms.", "run_times": ["r²SCAN and HSE06 on the channel's crystal in our DFT code (8 atoms): 120 s on 16 vCPUs (Intel Xeon).", "melt, quench and vibrations of the glass with PET-MAD, 6 runs (99 atoms): 1,968 to 2,516 s each on 4 vCPUs (AMD EPYC).", "r²SCAN relaxation of the glass in our DFT code, 6 runs (99 atoms): 97 to 996 s each on 16 vCPUs (AMD EPYC, Intel Xeon).", "levels of the glass in our DFT code, once with HSE06 and twice with dielectric-dependent PBE0, 6 runs (99 atoms): 216 to 471 s each on 16 vCPUs (AMD EPYC, Intel Xeon).", "melt and quench of the insulator on the channel with PET-MAD, 10 runs (214 atoms): 578 to 1,156 s each on 16 vCPUs (AMD EPYC, Intel Xeon).", "r²SCAN relaxation of the stack in our DFT code, 10 runs (214 atoms): 105 to 393 s each on 16 vCPUs (AMD EPYC, Intel Xeon)."]}